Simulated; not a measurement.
{"formula": "Cs2AgSbCl6", "space_group": "Fm-3m", "property": "relaxed structure and ground state", "method": {"name": "revPBE+D3", "program": "dft", "in_general": "The crystal is relaxed with density functional theory in a plane-wave PAW code, using revPBE+D3, with spin. That is revPBE, a GGA functional, with the D3(BJ) correction for dispersion forces. DFT starts from a learned potential's guess (PET-MAD or PET-OMat) where that lies near the starting structure, and from the starting structure too where the guess goes far. A few collinear magnetic orders are tried wherever a moment survives, and the relaxation keeps the starting symmetry unless such an order lowers it. All this is at 0 K, for perfectly ordered crystals, without zero-point energy, spin–orbit coupling or a Hubbard U."}, "values": {"volume_Å3_per_atom": 31.16, "density_g_per_cm3": 3.77, "formation_energy_eV_per_atom": -1.421, "band_gap_eV": 1.4, "least_direct_gap_eV": 2.4, "magnetic_order": "none"}, "structure": {"cell": {"a": 10.762}, "sites": [["Cs", "8c", 0.25, 0.25, 0.25], ["Ag", "4a", 0, 0, 0], ["Sb", "4b", 0.5, 0.5, 0.5], ["Cl", "24e", 0.2527, 0, 0]], "relaxed_in": "revPBE+D3", "starting_structure": "a measured one from the Crystallography Open Database", "before_relaxation": {"space_group": "Fm-3m", "cell": {"a": 10.664}, "sites": [["Cs", "8c", 0.25, 0.25, 0.25], ["Ag", "4a", 0, 0, 0], ["Sb", "4b", 0.5, 0.5, 0.5], ["Cl", "24e", 0.2537, 0, 0]]}}, "measured": ["Measured at 213 K: a = 10.664 Å (Tran et al., Materials Horizons, 2017; COD 1546185). The relaxed volume is 2.8% larger. In the measured cell, the relaxed fractional coordinates put every atom within 0.02 Å of its measured place."], "notes_on_the_results": {"notes": ["Relaxed Cs₂AgSbCl₆: space group Fm-3m, 10 atoms in the primitive cell, 31.16 Å³ per atom, 3.77 g/cm³", "Neighbours: Cs has 12 Cl at 3.81 Å [CsCl₁₂ cuboctahedron]. Ag has 6 Cl at 2.72 Å [AgCl₆ octahedron]. Sb has 6 Cl at 2.66 Å [SbCl₆ octahedron]. Cl has 1 Sb at 2.66 Å, 1 Ag at 2.72 Å (Sb–Cl–Ag 180°) and 4 Cs at 3.81 Å.", "Formation energy: −1.421 eV per atom, from bcc Cs (space group Im-3m), fcc Ag (space group Fm-3m), rhombohedral Sb (space group R-3m) and Cl₂ molecules.", "Magnetism: no moments survive from a start with parallel spins.", "Band gap (revPBE+D3): 1.40 eV, indirect, from X to L. The least direct gap is 2.40 eV, at a point near k = (0.76, 0.5, 0.24). Here k is in the reciprocal axes of the conventional cell."]}, "run_times": {"this_calculation": ["revPBE+D3 single point, 2 runs (10 atoms): 5 s (3×3×3 k-mesh, spin-polarised) and 9 s (5×5×5 k-mesh) on 4 vCPUs (Intel Xeon).", "revPBE+D3 relaxation (10 atoms, 3×3×3 k-mesh, 4 steps): 7 s on 4 vCPUs (AMD EPYC).", "revPBE+D3 single point with band energies, 4 runs (10 atoms, 3×3×3 k-mesh): from 6 s (bands at 22 k-points) to 18 s (bands at 15 k-points) on 4 vCPUs, summing to 38 s.", "s-dftd3, D3 dispersion energies at several volumes (10 atoms): 1 s on 4 vCPUs (Intel Xeon).", "Together these used 4.0 vCPU-minutes."]}}